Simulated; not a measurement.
{"material": "amorphous Ti₂Y₂O₇ on Ge₇Sn", "family": "amorphous insulators on silicon, germanium and other cubic channels", "design": {"channel": "Ge7Sn", "host": "Y", "guest": "Ti", "share": 0.5, "nitrogen": 0}, "what": "one cell of amorphous Ti₂Y₂O₇", "formula": "Ti18Y18O63", "method": "Quenched from the melt with the learned potential PET-MAD, which also gave the vibrations, and relaxed with its cell in r²SCAN (our DFT code). The gap with vibrations is from one snapshot, so its difference from the gap at rest is noisy. A gap is at Γ. It passes over one filled level for every 20 anions, and up to as many empty ones that are spread over fewer than ten atoms. The optical permittivity is from r²SCAN in VASP.", "check_against_measurements": {"summary": "This method failed its check, against internal photoemission from one group on 12 channels and photoemission from seven groups on silicon. Between channels, a change in the insulator's conduction edge over the channel's valence edge was 0.68 eV off (root mean square), where 0.5 was allowed and predicting no change gives 0.70. A change of insulator was 0.69 eV off for electrons, against 0.64, and 0.87 for holes, against 0.92. Without silica, both were about twice as far off as predicting no change. Against internal photoemission, the conduction edges of insulators other than silica lay 0.5 eV too low on silicon, on average, and 0.5 eV too high on germanium. Barriers for holes were 0.7 eV too high on average, and Al₂O₃'s and HfO₂'s on silicon 0.9 to 2.3 eV too high. Nine of the alloy channels weren't compared, SiGe among them. The channel's gap, which the barrier for electrons subtracts, is unchecked, as are the density, the permittivity and the bonds.", "properties": {}}, "caveats": ["By our own rule, a cell is partly crystallised if its cations' strongest Bragg peak is over half a perfect crystal's. Glassy ones have 0.15 to 0.4 of it, and some lie between.", "The hybrid's gaps of these glasses can miss those of real films by about 2 eV either way. Silica's is 9.9 eV against a measured 8.9 (Afanas'ev and Stesmans, 2000)."], "quench_ps": 14.7, "partly_crystallised": false, "density_g_cm3": 4.313, "optical_permittivity_zz": 4.212, "gap_ev": {"r2scan": 3.698, "hse06": 4.913, "dielectric_dependent_pbe0": 5.559, "dielectric_dependent_pbe0_with_vibrations": 5.307}, "cations": {"Ti": {"anions_around": 5.222, "median_bond_angstrom": 1.916}, "Y": {"anions_around": 6.833, "median_bond_angstrom": 2.319}}, "largest_force_left_ev_angstrom": 0.043, "structure_from_learned_potential": {"lattice_angstrom": [[11.016, 0.0, 0.0], [0.0, 11.016, 0.0], [0.0, 0.0, 11.016]], "sites_fractional": [["O", 0.7142, 0.8898, 0.4954], ["Ti", 0.6906, 0.4013, 0.8381], ["Ti", 0.428, 0.8811, 0.0364], ["Ti", 0.9534, 0.4543, 0.1237], ["O", 0.4196, 0.2758, 0.9244], ["O", 0.0111, 0.202, 0.6733], ["O", 0.6062, 0.4968, 0.9529], ["Ti", 0.2026, 0.5372, 0.1715], ["Ti", 0.6506, 0.9104, 0.6603], ["Y", 0.4662, 0.4082, 0.3101], ["O", 0.21, 0.5803, 0.8379], ["O", 0.2069, 0.9208, 0.5979], ["Ti", 0.0722, 0.3155, 0.5511], ["Y", 0.6087, 0.796, 0.3124], ["O", 0.6943, 0.1646, 0.0641], ["O", 0.5971, 0.4269, 0.4687], ["O", 0.2009, 0.6581, 0.5962], ["O", 0.2989, 0.5257, 0.316], ["Y", 0.421, 0.5615, 0.8787], ["O", 0.3112, 0.4793, 0.0671], ["Y", 0.1804, 0.7378, 0.9581], ["Ti", 0.6962, 0.5666, 0.0894], ["O", 0.5308, 0.6996, 0.4643], ["O", 0.805, 0.8727, 0.0866], ["O", 0.3473, 0.4393, 0.7144], ["Y", 0.9696, 0.5205, 0.8536], ["O", 0.1837, 0.4422, 0.5124], ["Y", 0.0794, 0.0136, 0.0623], ["O", 0.2454, 0.2157, 0.725], ["Ti", 0.8361, 0.756, 0.4939], ["O", 0.2557, 0.7598, 0.3947], ["O", 0.2644, 0.9165, 0.0778], ["Y", 0.6244, 0.5799, 0.6092], ["O", 0.9514, 0.3424, 0.4499], ["O", 0.6332, 0.4531, 0.2143], ["O", 0.3977, 0.7381, 0.9642], ["O", 0.2922, 0.0025, 0.3475], ["Ti", 0.2684, 0.8463, 0.245], ["O", 0.8502, 0.5538, 0.2054], ["O", 0.6229, 0.6918, 0.1428], ["O", 0.0145, 0.8354, 0.0057], ["O", 0.4815, 0.1556, 0.716], ["Y", 0.3114, 0.0162, 0.7437], ["O", 0.6819, 0.9931, 0.2924], ["O", 0.1941, 0.8657, 0.8117], ["O", 0.8647, 0.3954, 0.9838], ["Ti", 0.8426, 0.2257, 0.0351], ["O", 0.4173, 0.9869, 0.9054], ["O", 0.7053, 0.9713, 0.8148], ["Ti", 0.3933, 0.2872, 0.7656], ["O", 0.7887, 0.4911, 0.7509], ["O", 0.7343, 0.2379, 0.851], ["Y", 0.5783, 0.2457, 0.5534], ["O", 0.0005, 0.7058, 0.7873], ["O", 0.2164, 0.7037, 0.1578], ["O", 0.9563, 0.9376, 0.7498], ["O", 0.0665, 0.6045, 0.3203], ["O", 0.1504, 0.1926, 0.441], ["O", 0.1081, 0.3522, 0.9257], ["Ti", 0.1856, 0.5984, 0.4231], ["O", 0.4334, 0.8422, 0.2158], ["O", 0.1601, 0.1506, 0.1952], ["O", 0.8269, 0.7758, 0.3329], ["O", 0.7941, 0.5958, 0.4922], ["O", 0.1888, 0.1226, 0.9272], ["Y", 0.9562, 0.7436, 0.1805], ["Y", 0.7722, 0.4293, 0.3622], ["Y", 0.254, 0.2767, 0.0605], ["Y", 0.3782, 0.766, 0.5721], ["O", 0.7082, 0.0836, 0.6001], ["Ti", 0.0994, 0.2251, 0.8307], ["Y", 0.8522, 0.1079, 0.7436], ["O", 0.4676, 0.65, 0.7097], ["Ti", 0.7304, 0.0046, 0.1351], ["O", 0.415, 0.235, 0.4423], ["Ti", 0.203, 0.5154, 0.6843], ["O", 0.5827, 0.9638, 0.0611], ["Ti", 0.295, 0.1662, 0.3414], ["O", 0.9528, 0.1525, 0.9183], ["O", 0.0523, 0.5764, 0.0527], ["Ti", 0.0721, 0.8323, 0.7001], ["O", 0.5704, 0.3827, 0.723], ["O", 0.3722, 0.2576, 0.218], ["O", 0.9, 0.0962, 0.141], ["O", 0.7284, 0.7622, 0.6821], ["O", 0.0873, 0.894, 0.2487], ["O", 0.8684, 0.3175, 0.1921], ["Y", 0.5711, 0.1068, 0.9111], ["O", 0.0602, 0.4258, 0.6986], ["O", 0.1004, 0.3897, 0.1881], ["O", 0.9234, 0.0593, 0.4188], ["Y", 0.8426, 0.8091, 0.8855], ["Y", 0.9988, 0.2098, 0.294], ["Ti", 0.7615, 0.0586, 0.4318], ["O", 0.7194, 0.2165, 0.4062], ["O", 0.9905, 0.8087, 0.5353], ["O", 0.8181, 0.636, 0.9798], ["O", 0.487, 0.9154, 0.6508], ["Y", 0.1015, 0.9564, 0.4384]]}, "structure_after_r2scan": {"lattice_angstrom": [[10.802, -0.064, -0.083], [-0.064, 11.265, -0.027], [-0.083, -0.027, 10.98]], "sites_fractional": [["O", 0.7158, 0.8921, 0.4944], ["Ti", 0.6907, 0.4002, 0.8402], ["Ti", 0.427, 0.8843, 0.0336], ["Ti", 0.9548, 0.4536, 0.1223], ["O", 0.4228, 0.2652, 0.9284], ["O", 0.0077, 0.2102, 0.6751], ["O", 0.6049, 0.4943, 0.9527], ["Ti", 0.2081, 0.538, 0.1665], ["Ti", 0.6516, 0.91, 0.6573], ["Y", 0.4666, 0.4027, 0.3134], ["O", 0.2031, 0.5857, 0.8366], ["O", 0.2053, 0.9182, 0.5956], ["Ti", 0.0769, 0.3182, 0.5519], ["Y", 0.608, 0.7965, 0.3121], ["O", 0.6913, 0.1652, 0.0648], ["O", 0.6008, 0.4246, 0.4724], ["O", 0.2011, 0.6555, 0.592], ["O", 0.3049, 0.5254, 0.3137], ["Y", 0.4184, 0.5651, 0.8841], ["O", 0.3173, 0.477, 0.0646], ["Y", 0.1785, 0.7426, 0.9564], ["Ti", 0.6942, 0.5638, 0.0931], ["O", 0.5349, 0.7007, 0.4676], ["O", 0.8041, 0.8757, 0.0906], ["O", 0.3433, 0.4368, 0.7324], ["Y", 0.9727, 0.5255, 0.8515], ["O", 0.1928, 0.4414, 0.5127], ["Y", 0.0769, 0.0126, 0.0643], ["O", 0.2456, 0.2138, 0.7252], ["Ti", 0.8309, 0.7549, 0.4964], ["O", 0.26, 0.7567, 0.3928], ["O", 0.2606, 0.914, 0.0764], ["Y", 0.6247, 0.578, 0.6111], ["O", 0.9548, 0.3454, 0.4479], ["O", 0.6325, 0.4503, 0.2158], ["O", 0.3984, 0.742, 0.9629], ["O", 0.2888, 0.0012, 0.3484], ["Ti", 0.268, 0.8431, 0.2438], ["O", 0.8505, 0.5504, 0.2055], ["O", 0.6184, 0.6845, 0.1482], ["O", 0.0112, 0.8362, 0.005], ["O", 0.483, 0.1556, 0.7166], ["Y", 0.311, 0.0185, 0.738], ["O", 0.6795, 0.9931, 0.2921], ["O", 0.1961, 0.8669, 0.8097], ["O", 0.8639, 0.3985, 0.9805], ["Ti", 0.8398, 0.2286, 0.0325], ["O", 0.4133, 0.9863, 0.9026], ["O", 0.7062, 0.9708, 0.8127], ["Ti", 0.397, 0.2864, 0.7703], ["O", 0.7852, 0.4942, 0.7532], ["O", 0.7347, 0.2386, 0.8519], ["Y", 0.5814, 0.2447, 0.5556], ["O", 0.9958, 0.7112, 0.7886], ["O", 0.2244, 0.701, 0.1546], ["O", 0.957, 0.9412, 0.7493], ["O", 0.0692, 0.6031, 0.3167], ["O", 0.1524, 0.197, 0.4422], ["O", 0.1129, 0.3517, 0.9206], ["Ti", 0.1908, 0.5965, 0.4204], ["O", 0.4352, 0.8486, 0.2141], ["O", 0.1585, 0.15, 0.1979], ["O", 0.8219, 0.7711, 0.3329], ["O", 0.7962, 0.5958, 0.4943], ["O", 0.1886, 0.1234, 0.9327], ["Y", 0.9474, 0.74, 0.1763], ["Y", 0.7758, 0.4323, 0.3651], ["Y", 0.2558, 0.2767, 0.0628], ["Y", 0.3786, 0.7649, 0.5738], ["O", 0.7071, 0.0824, 0.5987], ["Ti", 0.1011, 0.2227, 0.8326], ["Y", 0.8523, 0.1073, 0.7447], ["O", 0.4642, 0.6456, 0.7094], ["Ti", 0.7329, 0.0078, 0.1366], ["O", 0.4169, 0.232, 0.445], ["Ti", 0.2044, 0.5174, 0.6831], ["O", 0.5836, 0.9653, 0.0575], ["Ti", 0.2939, 0.162, 0.3419], ["O", 0.9511, 0.1538, 0.9208], ["O", 0.053, 0.5764, 0.0511], ["Ti", 0.0693, 0.8347, 0.6997], ["O", 0.5686, 0.3782, 0.7234], ["O", 0.3737, 0.2547, 0.2211], ["O", 0.8983, 0.0989, 0.1417], ["O", 0.7283, 0.7636, 0.679], ["O", 0.0856, 0.8869, 0.2462], ["O", 0.8688, 0.3181, 0.188], ["Y", 0.5706, 0.1047, 0.9085], ["O", 0.0566, 0.435, 0.692], ["O", 0.1051, 0.3914, 0.1837], ["O", 0.9251, 0.0603, 0.4163], ["Y", 0.8388, 0.8101, 0.8862], ["Y", 0.9969, 0.2112, 0.2952], ["Ti", 0.7602, 0.0604, 0.4311], ["O", 0.7231, 0.2159, 0.406], ["O", 0.9881, 0.8085, 0.5343], ["O", 0.8155, 0.6422, 0.9871], ["O", 0.4851, 0.916, 0.6501], ["Y", 0.0977, 0.9514, 0.4343]]}, "run_times": ["r²SCAN and HSE06 on the channel's crystal in our DFT code (8 atoms): 55 s on 16 vCPUs (Intel Xeon).", "melt, quench and vibrations of the glass with PET-MAD, 6 runs (99 atoms): 2,020 to 2,360 s each on 4 vCPUs (AMD EPYC).", "r²SCAN relaxation of the glass in our DFT code, 6 runs (99 atoms): 101 to 805 s each on 16 vCPUs (AMD EPYC, Intel Xeon).", "levels of the glass in our DFT code, once with HSE06 and twice with dielectric-dependent PBE0, 6 runs (99 atoms): 215 to 1,195 s each on 16 vCPUs (AMD EPYC, Intel Xeon).", "melt and quench of the insulator on the channel with PET-MAD, 10 runs (236 atoms): 1,114 to 2,217 s each on 16 vCPUs (AMD EPYC).", "r²SCAN relaxation of the stack in our DFT code, 10 runs (236 atoms): 266 to 1,112 s each on 16 vCPUs (AMD EPYC, Intel Xeon)."]}